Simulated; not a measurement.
{"formula": "Zr3Cu4Si6", "space_group": "I4/mmm", "property": "surface energy and work function", "of": {"face": "(1 0 7)", "termination": "Cu, with ZrSi at 0.29 Å beneath it as cut"}, "method": {"name": "r²SCAN on a slab", "program": "dft", "known_error": "In our r²SCAN tests, work functions were 0.2 eV too low on average and up to 0.7 (37 faces of 16 crystals), and five elements' mean surface energies within 21% of measurement; compounds' are untested."}, "notes": ["The surface stress is rough: in our test on one face of a metal, it went from 0.8 to 1.9 N/m with the mesh and the thickness.", "The slab is bare and stoichiometric. A learned potential (PET-OMat) chose its cut and starting positions, from which r²SCAN relaxed it. A reconstruction may have been missed, and no other thickness was tried."], "structure": {"cell": {"a": 3.713, "c": 28.19}, "sites": [["Zr", "2a", 0, 0, 0], ["Zr", "4e", 0, 0, 0.3256], ["Cu", "8g", 0, 0.5, 0.0899], ["Si", "4d", 0, 0.5, 0.25], ["Si", "4e", 0, 0, 0.1446], ["Si", "4e", 0, 0, 0.4591]], "relaxed_in": "r²SCAN", "starting_structure": "a measured one from the Crystallography Open Database", "slab": {"atoms": 52, "thickness_A": 10.9, "surface_cell": {"a": 3.71, "b": 19.26, "gamma": 95.5}}}, "values": {"surface_energy_J_per_m2": 1.66, "work_function_eV": 4.43, "tensile_surface_stress_averaged_over_directions_N_per_m": 0.5, "outer_atoms_move_out_from_slab_middle_A": {"Cu": -0.07}}, "ground_state": {"method": "r²SCAN", "program": "dft", "energy_above_hull_meV_per_atom": 0, "magnetic_order": "none"}, "notes_on_the_results": {"notes": ["The cut breaks 16.9 Zr–Cu (3.02 to 3.14 Å), 14.0 Zr–Si (2.76 to 2.87 Å), 5.6 Cu–Cu (2.63 Å), 5.6 Cu–Si (2.31 to 2.41 Å), 4.2 Si–Si (2.30 to 2.63 Å) and 1.4 Zr–Zr (3.71 Å) bonds per nm², for the two new faces together."]}, "run_times": {"this_property": ["The learned potential PET-OMat, first guess at the structure, which DFT may not use (13 atoms): 8 s on 4 vCPUs (Intel Xeon).", "The learned potential PET-OMat, screening and relaxations of candidate slabs, 4 runs (at most 112 atoms): from 29 s (1 face) to 4.4 min (13 faces) on 16 vCPUs, summing to 7.2 min.", "r²SCAN relaxation in a fixed cell, 5 runs (cell with vacuum): from 16 s (13 atoms, 100 k-points, 5 steps) to 4.9 min (78 atoms, 20 k-points, 8 steps) on 16 vCPUs (AMD EPYC), summing to 8.6 min.", "r²SCAN single point, 9 runs: from 28 s (13 atoms, 1,125 k-points) to 2.4 min (78 atoms, 30 k-points, cell with vacuum) on 16 vCPUs (AMD EPYC), summing to 9.7 min.", "r²SCAN single point (13 atoms, 225 k-points, cell with vacuum): 26 s on 4 vCPUs (AMD EPYC).", "Together these used 6.8 vCPU-hours.", "These runs were for 5 cuts of its faces together."]}}